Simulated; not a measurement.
{"formula": "Cr4Rh7Pt", "space_group": "P-1", "property": "relaxed structure and formation energy", "method": {"name": "r²SCAN", "program": "dft", "known_error": "On magnetic metals in our tests, it missed measured formation enthalpies by 0.08 eV per atom and volumes by 2% on average. Its competing phases and elements may have used any of our builds. Put on one zero, their energies agreed within 0.13 meV per atom in nine of ten, but about one magnetic run in fifty ended in another state."}, "notes": ["A learned potential took the relaxation's first steps, and DFT finished it. No distortion of lower symmetry was looked for, except any that an order of spins or orbitals brings, so the crystal may be unstable against one.", "The values with spin–orbit coupling rest on a further run, with no atom moved and the spins started along c. All the others leave it out.", "The hull is built from a list of measured and predicted phases of these elements, in the same method. Most of those were relaxed by a learned potential and then loosely by DFT, which in a few left the potential's cell as it was.", "In our tests the cohesive energies of 22 transition metals missed by 0.4 eV per atom on average, and a compound carries its elements' errors in proportion.", "The states at the Fermi level are averaged over about 0.1 eV.", "A label such as Cr1 counts that element's sites, in the structure's order.", "The formation energy is relative to antiferromagnetic bcc Cr, fcc Rh and fcc Pt.", "Our list of phases has no other structure of this formula, so none was compared.", "r²SCAN puts the magnetic metals Cr, Fe and Co too low in energy beside many of their compounds, so one that has been made can seem unstable, most of all where that element is among its competing phases. In our tests, the formation energies of CoSb, Co₂P, Zr₂Co, HfCo₂, FeGe, FeSi and Cr₃Si lay about 0.1 to 0.2 eV per atom above measured ones, but those of Pt's alloys with Cr or Fe (CrPt₃, FePt, FePt₃ and Fe₃Pt) lay about as far below.", "r²SCAN can give a metal moments that are too large, or that the real one lacks, and can choose the wrong order.", "r²SCAN's large moments on Cr made several metals' volumes over 5% too large in our tests."], "values": {"formation_energy_eV_per_atom": -0.124, "energy_above_hull_meV_per_atom": 83, "cohesive_energy_eV_per_atom": 4.93, "band_gap_eV": 0.0, "states_at_fermi_level_per_eV_per_atom": 0.85, "unenhanced_sommerfeld_coefficient_mJ_per_K2_per_mol_of_atoms": 2.0, "density_g_per_cm3": 11.31, "volume_Å3_per_atom": 13.74, "magnetic_order": "antiferromagnetic", "kind_of_order_is_decided_in_this_method": true, "net_moment_μB_per_formula_unit": 0.0, "formation_energy_with_spin_orbit_eV_per_atom": -0.124, "band_gap_with_spin_orbit_eV": 0.0, "states_at_fermi_level_with_spin_orbit_per_eV_per_atom": 0.85, "dimensions_of_bonding": 3, "is_polar": false, "nearest_neighbours_Å": {"Rh–Rh": 2.6, "Cr–Rh": 2.62, "Rh–Pt": 2.68}, "neighbours": {"Cr1": "9 Rh at 2.62 to 2.70 Å and 3 Cr (2 at 2.69 and 1 at 2.73 Å) [cuboctahedron]", "Cr2": "8 Rh at 2.62 to 2.70 Å, 3 Cr (1 at 2.66, 1 at 2.69 and 1 at 2.73 Å) and 1 Pt at 2.69 Å [cuboctahedron]", "Rh1": "2 Pt at 2.68 Å, 6 Rh (4 at 2.69 and 2 at 2.72 Å) and 4 Cr at 2.70 Å [cuboctahedron]", "Rh2 and Rh3": "6 Cr at 2.62 to 2.70 Å, 5 Rh at 2.60 to 2.75 Å and 1 Pt at 2.73 Å [cuboctahedron]", "Rh4": "7 Rh at 2.64 to 2.75 Å, 3 Cr (1 at 2.66, 1 at 2.67 and 1 at 2.68 Å) and 2 Pt at 2.70 and 2.71 Å [cuboctahedron]", "Pt": "10 Rh at 2.68 to 2.73 Å and 2 Cr at 2.69 Å [cuboctahedron]"}, "lowest_mixture_of_other_formulas": [{"formula": "CrRh3", "space_group": "Pm-3m", "share_of_atoms": 0.667, "formation_energy_eV_per_atom": -0.155, "structure_is_from": "the Materials Project"}, {"formula": "CrPt", "space_group": "P4/mmm", "share_of_atoms": 0.167, "formation_energy_eV_per_atom": -0.477, "structure_is_from": "the Materials Project"}, {"formula": "CrRh", "space_group": "P4/mmm", "share_of_atoms": 0.167, "formation_energy_eV_per_atom": -0.15, "structure_is_by_analogy": true}], "energy_above_that_mixture_meV_per_atom": 83}, "structure": {"cell": {"a": 4.682, "b": 5.356, "c": 7.097, "alpha": 79.04, "beta": 71.04, "gamma": 89.83}, "sites": [["Cr", "2i", 0.1715, 0.9193, 0.3334], ["Cr", "2i", 0.3327, 0.3366, 0.6653], ["Rh", "1a", 0, 0, 0], ["Rh", "2i", 0.1656, 0.4126, 0.3409], ["Rh", "2i", 0.3338, 0.8383, 0.6593], ["Rh", "2i", 0.5007, 0.2477, 0.9968], ["Pt", "1c", 0, 0.5, 0]], "relaxed_in": "r²SCAN", "before_relaxation": {"source": "a calculated one from the Alexandria database", "space_group": "P-1", "cell": {"a": 4.688, "b": 5.375, "c": 7.089, "alpha": 79.04, "beta": 71.3, "gamma": 89.98}, "sites": [["Cr", "2i", 0.1779, 0.9178, 0.3308], ["Cr", "2i", 0.3295, 0.3307, 0.6686], ["Rh", "1a", 0, 0, 0], ["Rh", "2i", 0.1727, 0.4084, 0.3464], ["Rh", "2i", 0.3279, 0.8355, 0.6552], ["Rh", "2i", 0.4986, 0.2465, 0.9952], ["Pt", "1c", 0, 0.5, 0]]}}, "run_times": {"relaxation_and_ground_state": ["The learned potential PET-OMat, first guess at the structure, which DFT may not use (12 atoms): 14 s on 4 vCPUs (AMD EPYC).", "r²SCAN single point (12 atoms, 72 k-points, spin-polarised): 93 s on 4 vCPUs (Intel Xeon).", "r²SCAN single point (12 atoms, 280 k-points, spin-polarised, light settings): 30 s on 16 vCPUs (AMD EPYC).", "r²SCAN relaxation, 6 runs (spin-polarised): from 23 s to 62 s (both of those: 12 atoms, 240 k-points, 6 steps) on 16 vCPUs, summing to 4.5 min.", "r²SCAN single point, 43 runs: from 7 s (12 atoms, 280 k-points, light settings) to 2.4 min (24 atoms, 160 k-points, spin-polarised, light settings) on 16 vCPUs, summing to 39 min.", "r²SCAN single point with band energies, 2 runs (12 atoms, 540 k-points, bands at 290 k-points, spin-polarised): 61 to 97 s each on 16 vCPUs (AMD EPYC).", "r²SCAN single point with density of states (12 atoms, 128 k-points, 1,024-point k-mesh for the density of states, spin-polarised): 2.5 min on 16 vCPUs (Intel Xeon).", "r²SCAN+SOC single point with density of states (12 atoms, 128 k-points, 1,024-point k-mesh for the density of states): 7.6 min on 16 vCPUs (Intel Xeon).", "Together these used 15 vCPU-hours."]}}